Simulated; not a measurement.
{"formula": "DyAg2In", "space_group": "Fm-3m", "property": "plasma frequency and Fermi velocity", "method": {"name": "r²SCAN", "program": "Our DFT code and BoltzTraP2 26.3.1", "known_error": "In our tests on 28 metals, its plasma frequencies missed the measured ones by 13% in the median and were mostly too high, most of all in the magnets Fe and FeSn, at 1.7 and 2.6 times the measured."}, "notes": ["BoltzTraP2 interpolated the bands from 220 irreducible k-points. The sums over the Fermi surface are at 300 K, without spin–orbit coupling. The plasma frequency is Drude's, unscreened. All electrons are taken to have one mean free path λ, which isn't calculated. Correlations that make electrons heavier are left out.", "The remaining notes are on the crystal's structure and ground state.", "Dy is calculated as trivalent, with its 4f electrons held in the core, so their moment and levels are left out. Its PAW file is pslibrary's, regenerated with an added f projector that was set by agreement with VASP."], "structure": {"cell": {"a": 6.93}, "sites": [["Dy", "4a", 0, 0, 0], ["Ag", "8c", 0.25, 0.25, 0.25], ["In", "4b", 0.5, 0.5, 0.5]], "relaxed_in": "r²SCAN", "starting_structure": "a measured one from the Crystallography Open Database"}, "values": {"plasma_frequency_eV": 5.01, "rms_fermi_velocity_1e5_m_per_s": 7.69, "resistivity_times_mean_free_path_1e-16_ohm_m2": 16.0}, "ground_state": {"method": "r²SCAN", "program": "our DFT code", "energy_above_hull_meV_per_atom": 0, "magnetic_order_without_4f_moments": "none"}, "notes_on_the_results": {"notes": ["On their own k-mesh, these sums have 0.34 states per eV and atom at the Fermi level."]}, "run_times": {"this_property": ["Our DFT code, r²SCAN single point with band energies, 5 runs (4 atoms, 8×8×8 k-mesh): from 6 s (bands at 45 k-points) to 14 s (bands at 320 k-points) on 4 vCPUs (AMD EPYC), summing to 55 s.", "BoltzTraP2, band interpolation and Boltzmann transport, 3 runs (4 atoms, 4 bands): from 9 s (45 irreducible k-points) to 14 s (220 irreducible k-points) on 4 vCPUs (AMD EPYC), summing to 34 s.", "Together these used 5.9 vCPU-minutes."]}}